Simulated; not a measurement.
{"material": "amorphous SiO₂/largely crystalline HfO₂ with an oxide layer of 75% Y and 25% Mo", "family": "dipole layers between amorphous silica and largely crystalline hafnia", "design": {"dopant": "Y", "codopant": "Mo", "share": 25}, "added_cations_1e14_per_cm2": {"Mo": 1.81, "Y": 5.44}, "method": "Learned potentials made this structure. NEP89 quenched the two films, and PET-MAD relaxed them, and then, with every mass set to 25 u, melted the middle of the stack at 5000 K, held it at 3200 K for 4.5 ps, cooled it to 1400 K in 9 ps and then to 100 K, and relaxed it. r²SCAN at 500 eV (PAW, Γ point, dipole correction) then relaxed it for up to 12 steps, towards 0.12 eV/Å. Atoms tagged 0 stayed where the potentials put them, and those tagged 2 moved as one body. The undoped stacks' and crystalline oxides' values were calculated beforehand in the DFT code, with the same PAW files. A threshold shift is the vacuum step of a blank, which is the same stack with a layer of HfO₂, less this stack's.", "check_against_measurements": "This method missed its check: for six elements, differences between mean shifts were 0.32 V off, where 0.25 was allowed and predicting no change gives 0.44. That supports a large change's direction, and not its size. The other quantities are unchecked. No measured shift was compared for Mo. Measured with Y alone, in other stacks: −0.14 V for 0.1 nm of its oxide, and −0.22 V for 0.7 nm (Zheng et al., IEEE Transactions on Electron Devices, 2022).", "limits": "There is no silicon channel, gate metal or fixed charge, and the layer was put at the interface by hand. The potentials have no explicit long-range electrostatics. PET-MAD's energies favour large dipoles more than r²SCAN's do, so it probably exaggerates differences between layers. The slab's free faces can set its gap. The melt's height is fixed by an assumed volume for each oxide, which the added thickness mostly repeats.", "note": "This is one small glass. Its step scatters from glass to glass by 0.6 to 1.2 V, depending on the layer, so only the mean of many is a prediction. A state's shares are as the DFT code divides it among the atoms, and another division would give other shares.", "zero_of_the_shifts": "The blank only adds HfO₂ to HfO₂, which should shift nothing, yet its vacuum step lies 0.26 ± 0.05 V from that of the stack with no layer, for an unknown cause. So the zero of these shifts is unsure by about that much, and those from the blank were mostly more negative than the measured ones.", "threshold_shift_of_all_cells_V": {"mean": -0.419, "standard_error": 0.08, "cells": 128, "mean_from_the_stack_with_no_layer": -0.154}, "r2SCAN": {"vacuum_step_hafnia_less_silica_eV": -0.078, "slab_gap_eV": 2.741, "highest_filled_state_shares": {"O": 0.95, "Si": 0.0, "Hf": 0.04, "Mo": 0.0, "Y": 0.0}, "lowest_empty_state_shares": {"O": 0.38, "Si": 0.01, "Hf": 0.03, "Mo": 0.58, "Y": 0.0}, "threshold_shift_V": -0.838, "largest_force_left_eV_per_angstrom": 0.11, "dopants": {"Mo": {"effective_coordination_number": 4.33, "oxygen_bond_angstrom": 1.812, "share_of_its_oxygens_on_Si": 0.11, "share_of_its_oxygens_on_Hf": 0.44}, "Y": {"effective_coordination_number": 4.88, "oxygen_bond_angstrom": 2.244, "share_of_its_oxygens_on_Si": 0.27, "share_of_its_oxygens_on_Hf": 0.62}}, "Si_O_Si_bridges": 43, "oxygens_on_one_Si": 9, "O_O_bonds": 0}, "structure_from_the_learned_potentials": {"cell_angstrom": [10.5, 10.5, 30.0], "elements": "O O O O O O O O O O Si O O Si O Si O Si Si Si O O Si O Si Si O O O O O O O O O Si Si Si Si O O O O Si Si Si Si O O O O O O Si O Si Si Si O Si Si O O O Si O O O O O O O O O Hf O O Hf O O O O Hf Hf O Hf Hf O O O O O O O Hf Hf Hf O O O Hf O O O O Hf O O O O O Hf Hf O O O O Hf O O O Hf Hf O O Hf Hf O O O Hf O Hf O O Hf Hf O Hf O Hf O O O O O Mo O O Y O O Y O Y O O O O O Mo Y Y O O O Y", "tags": "11111101011001100110110011000111111010000000110010101101010001010100000021221212222211112112111112211221111222121222221121212211222221111121221111111111111111111111111", "positions_angstrom": [[1.376, 5.985, 11.307], [3.809, 8.188, 13.655], [9.205, 9.829, 11.006], [0.799, 0.857, 10.705], [9.425, 5.272, 11.723], [9.016, 4.426, 14.146], [4.453, 9.65, 7.067], [6.972, 4.131, 12.649], [8.537, 1.467, 6.618], [8.285, 7.335, 10.623], [2.735, 5.079, 11.427], [7.376, 3.233, 5.305], [0.946, 4.693, 7.307], [4.04, 9.627, 14.46], [5.644, 0.238, 10.951], [6.876, 3.673, 9.228], [5.668, 2.308, 6.83], [4.479, 1.0, 11.879], [1.884, 2.143, 10.621], [7.638, 4.477, 6.346], [7.489, 4.782, 10.209], [6.995, 2.118, 9.724], [7.037, 1.801, 6.09], [3.736, 7.984, 9.126], [8.593, 3.986, 12.678], [10.315, 10.324, 9.884], [4.227, 7.091, 6.719], [0.634, 2.072, 6.898], [2.06, 8.692, 7.2], [7.868, 8.892, 12.955], [3.604, 5.645, 12.704], [3.606, 5.479, 10.097], [5.016, 2.499, 12.156], [9.122, 2.6, 12.131], [10.166, 7.705, 12.356], [10.15, 5.696, 7.331], [8.815, 8.385, 11.769], [1.544, 3.213, 7.636], [5.978, 0.838, 9.477], [6.539, 0.26, 5.713], [0.088, 8.867, 9.032], [5.784, 6.479, 8.696], [7.687, 3.846, 7.844], [4.573, 2.698, 7.956], [4.626, 6.953, 12.881], [4.58, 6.774, 9.826], [0.469, 8.68, 7.45], [9.09, 5.178, 6.205], [5.037, 7.295, 11.298], [5.279, 3.87, 8.871], [4.299, 0.18, 13.234], [10.352, 9.984, 6.675], [2.22, 3.511, 11.528], [6.005, 3.014, 13.338], [9.738, 0.863, 8.805], [0.298, 6.224, 12.478], [5.798, 6.813, 7.088], [8.708, 5.83, 10.225], [4.536, 1.378, 8.912], [9.944, 0.983, 7.205], [3.575, 8.362, 7.537], [5.94, 6.718, 13.746], [6.461, 5.6, 6.259], [2.861, 10.164, 15.414], [6.073, 9.755, 6.93], [3.134, 1.191, 11.023], [9.519, 5.755, 8.824], [6.605, 8.215, 6.778], [3.15, 3.108, 7.295], [6.627, 10.364, 8.346], [1.504, 2.949, 9.224], [10.481, 7.232, 6.933], [4.734, 1.226, 22.878], [0.808, 5.826, 13.899], [1.232, 7.947, 24.267], [1.229, 9.201, 22.684], [4.676, 6.822, 19.906], [6.481, 5.363, 23.167], [6.553, 0.49, 21.102], [1.234, 6.476, 22.879], [6.48, 3.988, 24.637], [8.228, 9.203, 22.684], [9.982, 5.364, 23.167], [4.734, 2.696, 24.269], [0.976, 9.291, 18.266], [6.917, 3.025, 17.897], [8.205, 0.471, 20.019], [10.206, 7.088, 19.465], [8.231, 6.479, 22.877], [8.605, 2.814, 16.84], [8.465, 6.748, 16.28], [1.235, 3.95, 22.687], [6.56, 5.208, 21.065], [5.229, 9.451, 19.63], [1.282, 5.806, 19.882], [0.319, 8.921, 19.997], [2.322, 10.44, 17.433], [2.984, 1.548, 24.695], [2.981, 3.989, 24.645], [5.148, 2.572, 16.921], [8.266, 4.152, 20.538], [9.977, 1.549, 24.694], [2.984, 6.8, 24.695], [3.651, 8.744, 17.595], [4.115, 5.984, 16.049], [5.487, 9.786, 17.586], [2.788, 3.797, 16.172], [6.481, 9.24, 24.642], [8.232, 1.231, 22.868], [4.732, 6.478, 22.876], [3.225, 0.074, 20.998], [9.979, 0.113, 23.168], [4.744, 4.541, 20.324], [6.48, 6.797, 24.694], [9.982, 6.799, 24.693], [4.738, 9.202, 22.682], [4.729, 3.951, 22.686], [2.981, 0.114, 23.167], [2.089, 7.91, 20.44], [8.866, 2.385, 19.592], [1.231, 1.226, 22.884], [3.973, 8.507, 20.802], [4.733, 7.947, 24.267], [9.903, 5.124, 21.055], [2.982, 9.24, 24.636], [8.232, 2.697, 24.263], [4.88, 1.126, 20.038], [6.169, 2.948, 19.849], [8.232, 3.955, 22.681], [6.486, 1.546, 24.692], [8.231, 7.948, 24.268], [9.98, 3.991, 24.638], [6.484, 0.111, 23.166], [0.992, 3.91, 19.362], [10.084, 0.184, 20.954], [8.628, 4.751, 16.019], [4.235, 6.818, 17.933], [3.691, 2.72, 20.4], [1.232, 2.699, 24.271], [8.606, 9.606, 15.756], [2.983, 5.361, 23.172], [9.977, 9.24, 24.639], [7.993, 4.885, 18.663], [1.535, 1.378, 18.689], [6.796, 0.807, 18.362], [6.888, 1.802, 13.894], [4.528, 4.087, 16.169], [0.654, 8.296, 15.581], [6.214, 7.864, 17.488], [8.392, 0.714, 12.874], [8.699, 9.208, 19.258], [4.085, 0.698, 18.182], [1.618, 2.25, 20.655], [10.284, 10.451, 13.759], [1.63, 5.957, 15.92], [4.745, 4.754, 18.264], [4.98, 3.701, 14.429], [6.624, 4.502, 16.389], [0.044, 4.724, 16.675], [5.412, 9.535, 15.421], [10.325, 9.83, 15.412], [8.209, 7.155, 18.42], [7.043, 7.954, 15.048], [2.909, 5.248, 21.038], [2.264, 6.251, 18.123], [0.518, 0.698, 16.387], [0.144, 2.757, 17.71]]}, "structure_after_r2SCAN": {"cell_angstrom": [10.5, 10.5, 30.0], "elements": "O O O O O O O O O O Si O O Si O Si O Si Si Si O O Si O Si Si O O O O O O O O O Si Si Si Si O O O O Si Si Si Si O O O O O O Si O Si Si Si O Si Si O O O Si O O O O O O O O O Hf O O Hf O O O O Hf Hf O Hf Hf O O O O O O O Hf Hf Hf O O O Hf O O O O Hf O O O O O Hf Hf O O O O Hf O O O Hf Hf O O Hf Hf O O O Hf O Hf O O Hf Hf O Hf O Hf O O O O O Mo O O Y O O Y O Y O O O O O Mo Y Y O O O Y", "tags": "11111101011001100110110011000111111010000000110010101101010001010100000021221212222211112112111112211221111222121222221121212211222221111121221111111111111111111111111", "positions_angstrom": [[1.385, 5.95, 11.158], [3.847, 8.064, 13.582], [9.213, 9.816, 10.983], [0.818, 0.84, 10.678], [9.439, 5.205, 11.648], [9.087, 4.387, 14.083], [4.453, 9.65, 7.067], [7.023, 4.04, 12.617], [8.537, 1.467, 6.618], [8.262, 7.315, 10.567], [2.738, 5.047, 11.361], [7.376, 3.233, 5.305], [0.946, 4.693, 7.307], [4.144, 9.499, 14.343], [5.646, 0.168, 10.902], [6.876, 3.673, 9.228], [5.668, 2.308, 6.83], [4.506, 0.943, 11.832], [1.895, 2.122, 10.613], [7.638, 4.477, 6.346], [7.462, 4.785, 10.203], [6.995, 2.116, 9.707], [7.037, 1.801, 6.09], [3.736, 7.984, 9.126], [8.638, 3.89, 12.654], [10.319, 10.323, 9.879], [4.227, 7.091, 6.719], [0.634, 2.072, 6.898], [2.06, 8.692, 7.2], [7.887, 8.834, 12.88], [3.619, 5.581, 12.631], [3.608, 5.453, 10.032], [5.087, 2.418, 12.108], [9.166, 2.489, 12.139], [10.175, 7.64, 12.252], [10.15, 5.696, 7.331], [8.83, 8.355, 11.69], [1.544, 3.213, 7.636], [5.978, 0.838, 9.477], [6.539, 0.26, 5.713], [0.088, 8.867, 9.032], [5.784, 6.479, 8.696], [7.687, 3.846, 7.844], [4.573, 2.698, 7.956], [4.679, 6.845, 12.826], [4.574, 6.755, 9.804], [0.469, 8.68, 7.45], [9.09, 5.178, 6.205], [5.076, 7.236, 11.26], [5.279, 3.87, 8.871], [4.343, 0.08, 13.15], [10.352, 9.984, 6.675], [2.223, 3.485, 11.512], [6.048, 2.933, 13.317], [9.738, 0.863, 8.805], [0.311, 6.155, 12.341], [5.798, 6.813, 7.088], [8.692, 5.807, 10.209], [4.536, 1.378, 8.912], [9.944, 0.983, 7.205], [3.575, 8.362, 7.537], [6.006, 6.6, 13.663], [6.461, 5.6, 6.259], [2.958, 10.02, 15.283], [6.073, 9.755, 6.93], [3.148, 1.172, 11.002], [9.519, 5.755, 8.824], [6.605, 8.215, 6.778], [3.15, 3.108, 7.295], [6.627, 10.364, 8.346], [1.504, 2.949, 9.224], [10.481, 7.232, 6.933], [4.885, 0.974, 22.594], [0.869, 5.712, 13.717], [1.383, 7.695, 23.984], [1.38, 8.949, 22.4], [4.872, 6.524, 19.599], [6.632, 5.11, 22.883], [6.673, 0.29, 20.83], [1.385, 6.223, 22.596], [6.631, 3.736, 24.354], [8.379, 8.951, 22.401], [10.133, 5.112, 22.883], [4.885, 2.443, 23.985], [1.106, 9.078, 18.091], [7.241, 2.602, 17.636], [8.356, 0.222, 19.803], [10.349, 6.886, 19.33], [8.382, 6.226, 22.593], [9.024, 2.642, 16.672], [8.592, 6.649, 16.165], [1.386, 3.697, 22.404], [6.691, 4.926, 20.784], [5.415, 9.184, 19.411], [1.432, 5.597, 19.622], [0.502, 8.696, 19.84], [2.475, 10.203, 17.288], [3.135, 1.296, 24.411], [3.132, 3.736, 24.362], [5.36, 2.241, 16.681], [8.433, 3.951, 20.256], [10.128, 1.297, 24.411], [3.135, 6.547, 24.411], [3.786, 8.51, 17.397], [4.117, 5.669, 15.828], [5.651, 9.575, 17.403], [2.82, 3.291, 16.148], [6.632, 8.987, 24.359], [8.383, 0.979, 22.585], [4.883, 6.225, 22.592], [3.351, -0.241, 20.737], [10.13, -0.139, 22.884], [4.862, 4.256, 20.082], [6.632, 6.544, 24.41], [10.133, 6.547, 24.409], [4.889, 8.95, 22.398], [4.88, 3.698, 22.402], [3.132, -0.139, 22.883], [2.277, 7.663, 20.196], [8.827, 2.158, 19.405], [1.382, 0.974, 22.6], [4.173, 8.181, 20.547], [4.884, 7.695, 23.983], [10.1, 4.843, 20.792], [3.133, 8.988, 24.352], [8.383, 2.445, 23.98], [4.926, 0.889, 19.89], [6.177, 2.696, 19.438], [8.383, 3.703, 22.398], [6.637, 1.294, 24.408], [8.382, 7.695, 23.984], [10.131, 3.738, 24.355], [6.635, -0.142, 22.883], [1.164, 3.709, 19.048], [10.266, 0.015, 20.694], [8.79, 4.632, 16.007], [4.37, 6.583, 17.635], [3.747, 2.467, 20.246], [1.383, 2.446, 23.988], [8.776, 9.589, 15.404], [3.134, 5.108, 22.888], [10.128, 8.988, 24.356], [8.268, 4.722, 18.411], [1.724, 1.193, 18.442], [7.101, 0.466, 18.022], [6.936, 1.727, 13.893], [4.535, 3.733, 16.171], [0.797, 8.128, 15.351], [6.333, 7.646, 17.227], [8.474, 0.61, 12.995], [8.884, 8.972, 19.076], [4.26, 0.47, 18.011], [1.628, 2.055, 20.392], [10.542, 10.347, 13.524], [1.759, 6.001, 15.684], [4.682, 4.46, 18.008], [4.995, 3.574, 14.374], [6.834, 4.156, 16.318], [0.263, 4.743, 16.466], [5.533, 9.39, 15.247], [10.532, 9.698, 15.158], [8.323, 6.985, 18.301], [7.183, 7.811, 14.922], [3.056, 5.031, 20.768], [2.391, 6.108, 17.892], [0.709, 0.516, 16.17], [0.726, 2.708, 17.174]]}, "run_times": ["melt and quench of 2 cells with the learned potential PET-MAD, 64 runs (167 atoms): 3,238 to 5,527 s each on 4 vCPUs (AMD EPYC, Intel Xeon).", "r²SCAN relaxation, 128 runs (167 atoms): 131 to 953 s each on 16 vCPUs (AMD EPYC, Intel Xeon).", "HSE06 single point, 4 runs (167 atoms): 482 to 805 s each on 16 vCPUs (AMD EPYC, Intel Xeon)."]}